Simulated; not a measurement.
{"material": "amorphous Sb₈Te₈₂Se₁₀", "family": "selector and phase-change alloys", "design": {"base": "Te", "second": "Sb", "second_percent": 8, "third": "Se", "third_percent": 10, "fourth": null, "fourth_percent": 0}, "nominal_atomic_percent": {"Sb": 8.0, "Se": 10.0, "Te": 82.0}, "method": "One cell of this glass. A learned potential (a NEP) made a melt of about 100 atoms at 1400 K. The DFT code then cooled it on r²SCAN+rVV10's own forces, from 1200 to 300 K at 14 K/ps under 0.3 GPa, at Γ, with large-core PAW datasets, a cutoff of 300 eV, a smearing of 0.15 eV, steps of 10 fs and a loose convergence of the electrons. It then relaxed the atoms and the volume at 0 K, with its usual datasets. One cell's values scatter about the glass's. The load was chosen to bring six trial glasses near their measured densities when a learned potential cooled them. So fast a quench leaves more disorder than a real glass has, and the composition may really crystallise or unmix. The DFT code calculated the cells in r²SCAN+rVV10 at Γ, without spin. A cell counts as relaxed if no force is over 0.15 eV/Å. A learned potential proposes how the ions follow a strain or a field, and directions in which it slides are pinned. That can leave one cell's modulus a fifth too high. The moduli are Voigt's averages, an upper bound. Neighbours are counted within 0.4 Å of the sum of their covalent radii but not across four-membered rings, and their means are over the atoms. The mean bond length averages each kind of bond's median. The formation energy is from the elements' crystals, in the same build and at the same cutoff but on their own k-meshes, with no correction. The electrons' responses are plain r²SCAN's. ε∞ and the Born charges are by perturbation theory, on a shifted 2×2×2 mesh. The spectrum is the DFT code's, of independent electrons on a 2×2×2 mesh, with the empty bands raised by HSE06's shift. Tauc's line is fitted where α is 100,000 to 400,000 per cm. The index is at 1550 nm, from that spectrum alone. The index leaves out the defects' absorption, below the Tauc gap or under 0.25 eV in r²SCAN. A nearly gapless cell's index can be a fifth from the others'. In plain r²SCAN this cell's gap is 0.61 eV at Γ, but 0.45 eV on the spectrum's mesh, so a gap at Γ overstates its band gap.", "check_against_measurements": "None of these values has been checked against measurements.", "atoms_in_the_cell": {"Sb": 8, "Se": 10, "Te": 82}, "density_g_per_cm3": 5.561, "youngs_modulus_gpa": null, "mean_coordination": 2.18, "mean_bond_length_angstrom": 2.777, "formation_energy_ev_per_atom": 0.077, "static_dielectric_constant": 26.116, "refractive_index": 4.411, "tauc_gap_ev": 0.732, "bulk_modulus_gpa": null, "shear_modulus_gpa": null, "electronic_dielectric_constant": 16.529, "hse06_gap_between_levels_at_gamma_ev": 0.921, "failures": [], "structure_relaxed_by_dft": {"cubic_cell_side_angstrom": 15.398, "positions_angstrom": {"Sb": [[11.179, 2.751, 14.234], [2.844, 6.053, 8.301], [2.832, 13.96, 8.897], [11.57, 14.676, 3.424], [9.552, 13.598, 8.92], [3.488, 4.042, 15.104], [4.805, 10.2, 15.03], [6.231, 12.107, 10.208]], "Se": [[3.549, 11.517, 8.444], [8.334, 7.976, 3.986], [8.831, 0.72, 8.965], [2.698, 7.304, 6.022], [6.127, 9.256, 7.0], [8.513, 12.989, 11.238], [11.751, 6.109, 4.476], [11.967, 13.761, 11.207], [12.166, 5.137, 14.641], [6.842, 6.215, 0.962]], "Te": [[0.495, 12.969, 5.934], [12.52, 0.551, 10.065], [2.15, 2.071, 7.247], [14.966, 7.914, 15.386], [14.37, 3.832, 8.983], [0.314, 1.004, 4.446], [10.51, 4.309, 7.183], [14.718, 8.858, 5.402], [14.201, 6.411, 8.028], [0.474, 4.659, 12.976], [11.878, 7.78, 2.467], [14.156, 14.014, 14.379], [8.554, 12.168, 3.075], [2.727, 2.36, 10.01], [0.821, 7.69, 9.47], [8.382, 11.794, 14.357], [9.745, 2.481, 1.276], [5.409, 2.888, 10.189], [14.181, 10.68, 11.638], [8.734, 3.559, 12.908], [9.35, 9.892, 5.23], [4.283, 6.518, 1.043], [7.302, 12.52, 7.625], [9.738, 3.973, 9.998], [6.061, 0.633, 14.702], [2.645, 0.947, 13.594], [2.8, 13.563, 1.605], [5.069, 14.667, 10.435], [10.88, 6.335, 10.913], [5.541, 8.378, 13.024], [13.393, 10.331, 9.04], [7.834, 7.555, 14.254], [7.764, 4.595, 6.743], [5.731, 12.578, 13.826], [9.668, 15.098, 1.29], [2.479, 9.764, 3.151], [2.646, 5.155, 4.507], [1.203, 12.949, 11.109], [2.342, 13.492, 14.159], [4.205, 3.398, 5.952], [10.287, 10.047, 9.156], [13.032, 8.332, 12.667], [8.91, 8.364, 10.933], [15.268, 0.529, 10.362], [9.678, 13.95, 5.453], [12.929, 10.681, 4.385], [2.223, 10.395, 14.0], [11.506, 14.358, 13.698], [13.376, 0.853, 6.013], [13.992, 2.303, 0.668], [10.065, 1.243, 6.688], [14.754, 4.593, 2.088], [4.697, 12.15, 4.791], [7.167, 4.167, 4.112], [3.837, 14.62, 5.83], [5.757, 12.972, 2.365], [11.769, 2.013, 4.032], [2.517, 2.756, 2.06], [7.135, 1.348, 3.878], [0.009, 1.499, 13.112], [4.23, 0.567, 2.241], [14.794, 15.345, 2.035], [1.207, 7.356, 13.263], [0.683, 10.449, 7.273], [6.27, 0.458, 6.345], [10.402, 6.184, 0.777], [8.276, 10.117, 1.146], [5.076, 5.337, 11.404], [6.192, 3.306, 0.082], [10.791, 8.269, 7.129], [15.107, 12.155, 3.356], [8.068, 0.894, 12.591], [5.898, 7.626, 5.223], [14.381, 11.282, 0.001], [13.461, 4.361, 11.544], [14.094, 5.021, 4.707], [10.727, 9.679, 13.415], [11.742, 10.653, 0.544], [1.299, 7.375, 2.141], [2.905, 10.695, 11.075], [5.145, 9.207, 2.898], [5.274, 7.162, 9.229]]}}, "notes_on_the_results": {"why_null": "Values of youngs_modulus_gpa, bulk_modulus_gpa and shear_modulus_gpa that aren't known to be sound are left out."}, "run_times": ["melt and quench on a learned NEP in LAMMPS, and an anneal on PET-MAD-S 1.6, of which only 4 hot melts are used here, 6 runs (100 atoms): 647 to 1,636 s each on 4 vCPUs (AMD EPYC, Intel Xeon).", "r²SCAN+rVV10 dynamics in the DFT code, for one of a quench's four stages, 16 runs (100 atoms): 173 to 319 s each on one H100.", "r²SCAN+rVV10 relaxation, 4 runs (100 atoms): 497 to 742 s each on 8 vCPUs (Intel Xeon).", "r²SCAN optical spectrum and HSE06 levels in the DFT code, 4 runs (100 atoms): 212 to 355 s each on 16 vCPUs (Intel Xeon).", "r²SCAN+rVV10 elastic constants in the DFT code, with the ions' moves proposed by the learned potential PET-MAD-S 1.6, 4 runs (100 atoms): 269 to 547 s each on 16 vCPUs (AMD EPYC).", "r²SCAN response to a field in the DFT code, 2 runs (100 atoms): 29 to 50 s each on one H100.", "r²SCAN+rVV10 force constants in the DFT code, along moves proposed by the learned potential PET-MAD-S 1.6, 2 runs (100 atoms): 164 to 237 s each on 16 vCPUs (AMD EPYC, Intel Xeon)."]}